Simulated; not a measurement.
{"formula": "Cu2PtBr5", "space_group": "P1", "property": "magnetic ground state among collinear orders", "method": {"name": "r²SCAN+rVV10", "program": "dft", "known_error": "On insulators without a U in our tests, it told rightly whether a magnet has a net moment or is an antiferromagnet in 124 of 135, missed measured ordered moments by 0.4 μB on average, and gave an order to 9 of 22 that really have none. Its competing phases and elements may have used any of our builds. Put on one zero, their energies agreed within 0.13 meV per atom in nine of ten, but about one magnetic run in fifty ended in another state."}, "notes": ["The moments are spins alone, and a site's is that within a sphere whose radius is about 0.4 of its atom's shortest bond.", "A label such as Cu1 counts that element's sites, in the structure's order.", "r²SCAN binds monovalent Cu in halides too weakly against divalent Cu and the metal, by 0.3 to 0.5 eV for each Cu atom in our tests against measurement. So it makes the real CuCl, CuBr and CuI unstable, and halides with less Cu too stable.", "The ground state leaves out spin–orbit coupling, which may narrow its gap."], "caution": "Some of these results are doubtful; see the notes after them.", "structure": {"cell": {"a": 6.065, "b": 6.561, "c": 6.507, "alpha": 76.51, "beta": 62.06, "gamma": 60.46}, "sites": [["Cu", "1a", 0, 0, 0], ["Cu", "1a", 0.0038, 0.6663, 0.3166], ["Pt", "1a", 0.5059, 0.6813, 0.9942], ["Br", "1a", -0.0271, 0.659, -0.0308], ["Br", "1a", 0.2044, 1.065, 0.1995], ["Br", "1a", 0.4196, 0.4687, 0.3704], ["Br", "1a", 0.5665, 0.8924, 0.6156], ["Br", "1a", 0.7687, 0.3069, 0.7858]], "relaxed_in": "r²SCAN+rVV10", "starting_structure": "a calculated one from the Alexandria database"}, "values": {"magnetic_order": "antiferromagnetic", "kind_of_order_is_decided_in_this_method": true, "net_moment_μB_per_formula_unit": 0.0, "site_moments_μB": {"Cu1": [0.08, -0.08], "Cu2": [0.03, -0.03], "Pt": [0.17, -0.17], "Br1": [0.05, -0.05]}, "list_of_orders": [{"order": "the ground state's order (spins opposed in all of the Pt–Pt pairs at 6.07 Å, none at 6.49 Å and all at 6.51 Å)", "energy_meV_per_magnetic_atom": -9.1}, {"order": "spins opposed in all of the Pt–Pt pairs at 6.07 Å, all at 6.49 Å and none at 6.51 Å", "energy_meV_per_magnetic_atom": -7.9}, {"order": "no moments", "energy_meV_per_magnetic_atom": 0}]}, "ground_state": {"method": "r²SCAN+rVV10", "program": "dft", "energy_above_hull_meV_per_atom": 67}, "notes_on_the_results": {"notes": ["By their coarse meshes of k-points, the list's energies can be several meV off.", "The crystal's relaxation moved far from the starting structure.", "Spins are opposed in all of the Pt–Pt pairs at 6.07 Å and in none at 6.37 Å. The spins form alternating (111) layers, 4.9 Å apart.", "This is the lowest state found from 14 collinear starts. The list's distances and energies, per Pt, are from rougher runs with fewer k-points, on the structure relaxed from parallel spins. With the full k-points, and relaxed only where that promised a gain, this state lies 11.6 meV per Pt below the state without moments. Relaxing this order promised next to no gain, so its structure is the one to which the parallel start relaxed.", "Its bands and formation energy have no values with spin–orbit coupling, since the further runs for that didn't find the crystal's gap again, even without the coupling.", "The sizes of their spin moments in μB with the coupling, and in brackets without it, are: Pt 0.19 (0.20).", "In r²SCAN+rVV10, a gap as narrow as this crystal's is often half the real one, or less."]}}